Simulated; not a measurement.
{"film": "amorphous In–Ga–Zn oxide (In:Ga:Zn = 5:1:3)", "defect": "an oxygen vacancy", "method": "Plane-wave PAW DFT in VASP 6.6.1, with the potentials In_d, Ga_d_GW, Zn, O and H, at 450 eV, in a periodic amorphous cell of about 72 metal atoms, made self-consistent at the one k-point (¼, ¼, ¼). Each run begins with a rough one in PBEsol, which in a charged cell gives a BRMIX warning, as it starts from neutral atoms. Every run is a single point at a structure that r²SCAN relaxed in our DFT code, in a cell that a learned potential had quenched. A defect's structure is a minimum from a search about one site. It needn't be the lowest there, nor its charge the stable one. The cell has one defect for about 100 O, and a uniform background cancels any charge. Its O are matched to the perfect film's by the least movement, which also names any vacant site, and a distance from the defect is from the nearest of that site and its H. The O K edge is the absorption of X-rays by one O's 1s electron, in the dipole approximation, as the mean of three polarisations. The cell is made self-consistent, without spin, with a whole 1s electron or half of one taken from that O and from the cell, in the meta-GGA r²SCAN or LAK. With that density held, the empty levels are found at four special k-points. A line's energy is its level, plus the cost in total energy of the whole hole in the same functional, plus one constant for each method, which puts crystalline ZnO's highest peak at 537.6 eV, the median of seven published spectra, which span 1.1 eV. Lines are Gaussians, 1 eV wide at half height, and there are no vibrations or excitations of a second electron. Everything is for 528 to 548 eV. The edge is where the cross-section first reaches 0.25 Mb, the mean energy is weighted by it, and a peak is a maximum that stands out by 3% of the highest. An initial-state shift is the depth of r²SCAN's 1s level with no hole, less the mean in the perfect cell. For that, the levels of the half of the atoms that lie furthest from the defect are aligned with the perfect cell's. The O is the hydroxyl's, or at a vacancy the one within 4 Å whose level the vacancy changes most, up or down. It's compared with the O at the same site of the perfect film. A film's spectrum would be the mean over all its O. In, Ga and Zn count as bonded to O within 2.65, 2.35 and 2.5 Å, and to H within 2.45, 2.2 and 2.25, and H to O within 1.3.", "film's_making": "The film is modelled by 6 cubic, periodic and stoichiometric cells of 168 atoms, with no surface and no hydrogen of their own. A learned potential cooled each from a melt, at 10 K/ps from 1,900 to 700 K, at no pressure. 2 more of this film's cells were dropped for beginning to crystallise. r²SCAN relaxed the cells to zero pressure, though a cube keeps a shear stress of about 1 GPa, and aged them: it put a vacancy (neutral, and +2) or a proton at each O, or a hydride beside each metal atom, relaxed, undid that and relaxed again, and kept any form that was over 0.04 eV lower with no O–O or metal–metal bond. A wider search can still find lower ones. A sputtered or ALD film isn't made so, and its structure may differ.", "known_errors": "At three sites in r²SCAN with a whole hole, a 3×3×3 mesh in place of the four k-points changed the cross-section by 1% on average, and moved the edge and peaks by at most 0.1 eV, though a faint peak can come or go. No larger cell was tried, and no second code has repeated a spectrum.", "lab_check": "Six measured peaks of crystalline β-Ga₂O₃, In₂O₃ and Mg(OH)₂ were compared with our nearest ones. On the scale that we had fixed beforehand, from the highest peaks of ZnO and MgO, r²SCAN's with a whole hole were 1.0 eV off on average, or 30% of the peaks' spacing, which misses our bar of 15%. That matched different peaks of MgO, so after seeing the spectra we set the scale here on ZnO alone. On it the miss is 0.5 eV (15%) with a whole hole in either functional, which is no fresh test. Half a hole does as well on the oxides, but gives no separate first peak in the hydroxide. The heights weren't checked, and we found no measured spectrum of a film like these or of a defect.", "series": "O K edges: oxygen vacancies in amorphous In–Ga–Zn oxide (In:Ga:Zn = 5:1:3)", "cell": {"name": "cell 3, site 105", "atoms_with_no_defect": "In40 Ga8 Zn24 O96", "side_Å": 12.96, "film's_density_g/cm³": 6.31}, "charge": "0", "metals_about_the_vacant_site_in_the_perfect_film": "GaZn2", "atoms_within_4_Å_of_the_defect_or_described_below,_by_their_numbers_in_this_cell,_xyz_in_Å": "the vacant site: 0.00 0.00 0.00; Ga 41: 0.16 1.07 1.20; Zn 66: 0.35 0.78 -1.44; Zn 54: -1.50 -0.85 -0.06; O 146: 1.85 -0.01 1.64; Zn 70: 2.62 -1.33 0.28; O 125: -2.62 0.17 -1.37; O 161: -1.39 2.47 0.88; O 115: -1.32 -2.64 -0.83; O 87: 2.01 1.96 -1.25; O 103: -0.67 0.76 2.91; O 74: -0.65 2.48 -1.71; O 79: 0.05 -0.17 -3.11; O 151: 1.80 -2.30 -1.15; Zn 50: -2.37 2.07 -0.78; O 129: 1.29 2.64 1.42; Zn 49: -1.60 -0.99 2.83; O 148: -2.83 -1.33 1.35; O 134: -0.55 -2.64 2.18; In 9: 0.38 -3.58 -0.24; In 23: 3.10 1.66 0.91; O 109: 3.76 0.13 -0.35; In 19: 1.55 -1.65 -3.27; Ga 40: 1.07 3.56 -1.47", "about_this_form": ["In r²SCAN this form's highest filled level lies 0.3 to 0.7 eV under the conduction edge. "], "O": "atom 129", "is": "the most changed O within 4 Å", "neighbours_(and_how_many_O_each_metal_has)": "Ga at 1.95 Å (4 O), In at 2.10 Å (6 O), In at 2.12 Å (6 O)", "from_the_defect_Å": 3.27, "in_the_perfect_film": "Ga at 1.90 Å (5 O), In at 2.09 Å (6 O), In at 2.14 Å (6 O)", "moved_from_there_Å": 0.14, "initial-state_shift_in_r²SCAN_eV": -0.05, "of_which_the_change_from_the_perfect_film_eV": -0.2, "absorption_in_the_perfect_film": {"cross-section_in_Mb_at_every_0.5_eV_from_528_eV": {"r²SCAN, whole hole": "0.00 0.00 0.00 0.00 0.00 0.02 0.07 0.15 0.30 0.51 0.73 0.89 0.98 1.04 1.07 1.00 0.79 0.62 0.57 0.55 0.56 0.55 0.52 0.56 0.57 0.53 0.49 0.47 0.44 0.40 0.33 0.31 0.33 0.35 0.36 0.38 0.38 0.37 0.39 0.41 0.40", "r²SCAN, half a hole": "0.00 0.00 0.00 0.00 0.02 0.05 0.11 0.20 0.34 0.49 0.65 0.79 0.89 1.01 1.18 1.21 1.02 0.86 0.76 0.74 0.72 0.66 0.65 0.68 0.68 0.66 0.64 0.62 0.57 0.46 0.40 0.39 0.40 0.40 0.41 0.40 0.38 0.40 0.44 0.46 0.45", "LAK, whole hole": "0.00 0.00 0.00 0.00 0.00 0.02 0.07 0.15 0.29 0.48 0.68 0.84 0.97 1.06 1.10 0.99 0.78 0.61 0.55 0.52 0.54 0.53 0.50 0.52 0.55 0.52 0.47 0.44 0.42 0.39 0.33 0.30 0.32 0.35 0.35 0.37 0.38 0.37 0.39 0.40 0.39"}, "peaks_in_eV_(and_Mb)": {"r²SCAN, whole hole": "535.0 (1.07), 539.9 (0.58)", "r²SCAN, half a hole": "535.3 (1.23), 539.7 (0.68)", "LAK, whole hole": "534.9 (1.10), 540.0 (0.55)"}, "edge_eV": {"r²SCAN, whole hole": 531.87, "r²SCAN, half a hole": 531.69, "LAK, whole hole": 531.88}, "mean_energy_eV": {"r²SCAN, whole hole": 538.48, "r²SCAN, half a hole": 538.64, "LAK, whole hole": 538.5}}, "absorption_with_the_defect": {"cross-section_in_Mb_at_every_0.5_eV_from_528_eV": {"r²SCAN, whole hole": "0.00 0.00 0.00 0.00 0.02 0.06 0.13 0.22 0.40 0.72 0.97 0.93 0.78 0.69 0.65 0.62 0.56 0.54 0.62 0.74 0.90 0.83 0.67 0.59 0.54 0.51 0.47 0.44 0.42 0.38 0.34 0.32 0.35 0.41 0.45 0.48 0.45 0.40 0.37 0.36 0.36", "r²SCAN, half a hole": "0.00 0.00 0.00 0.02 0.05 0.10 0.17 0.28 0.46 0.72 0.93 0.97 0.90 0.80 0.74 0.67 0.60 0.61 0.68 0.90 1.07 0.99 0.83 0.74 0.71 0.68 0.63 0.59 0.53 0.44 0.39 0.40 0.44 0.48 0.53 0.52 0.47 0.44 0.43 0.43 0.41", "LAK, whole hole": "0.00 0.00 0.00 0.00 0.02 0.07 0.13 0.21 0.39 0.70 0.92 0.90 0.79 0.71 0.67 0.62 0.54 0.52 0.59 0.70 0.85 0.81 0.64 0.56 0.52 0.49 0.45 0.42 0.40 0.38 0.34 0.32 0.35 0.41 0.45 0.47 0.45 0.41 0.38 0.35 0.35"}, "peaks_in_eV_(and_Mb)": {"r²SCAN, whole hole": "533.1 (0.98), 538.1 (0.91), 545.5 (0.48)", "r²SCAN, half a hole": "533.4 (0.98), 538.0 (1.08), 545.1 (0.53)", "LAK, whole hole": "533.2 (0.94), 538.1 (0.87), 545.5 (0.47)"}, "edge_eV": {"r²SCAN, whole hole": 531.63, "r²SCAN, half a hole": 531.41, "LAK, whole hole": 531.65}, "mean_energy_eV": {"r²SCAN, whole hole": 538.59, "r²SCAN, half a hole": 538.7, "LAK, whole hole": 538.61}}, "change_from_the_perfect_film_eV": {"edge": {"r²SCAN, whole hole": -0.24, "r²SCAN, half a hole": -0.28, "LAK, whole hole": -0.23}, "mean energy": {"r²SCAN, whole hole": 0.1, "r²SCAN, half a hole": 0.07, "LAK, whole hole": 0.11}}, "run_times": ["r²SCAN ground state, with core levels and field gradients, in VASP, 2 runs (167 to 168 atoms): 543 to 704 s each on 16 vCPUs (AMD EPYC, Intel Xeon).", "r²SCAN single point with a core hole, and its absorption at that density, in VASP, 2 runs (167 to 168 atoms): 2,072 to 2,096 s each on 16 vCPUs (AMD EPYC).", "r²SCAN single point with half a core hole, and its absorption at that density, in VASP, 2 runs (167 to 168 atoms): 1,688 to 2,309 s each on 16 vCPUs (AMD EPYC).", "LAK single point with a core hole, and its absorption at that density, in VASP, 2 runs (167 to 168 atoms): 2,375 to 2,495 s each on 16 vCPUs (AMD EPYC, Intel Xeon).", "LAK ground state, with core levels and field gradients, in VASP, 2 runs (167 to 168 atoms): 601 to 1,059 s each on 16 vCPUs (AMD EPYC)."]}